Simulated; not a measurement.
{"formula": "Sc2AsP", "space_group": "P6_3/mmc", "property": "Bader charges", "method": {"name": "r²SCAN, with Bader's analysis of the density", "program": "our DFT code", "known_error": "In our tests on over 100 crystals, our DFT code's and VASP's mean charges of an element differed by 0.01 e in the median, and by about 0.3 e at most, in perchlorates, where our DFT code's match a calculation with all the electrons."}, "notes": ["A Bader charge is not an oxidation state: in a salt it's usually smaller, and in an alloy it also counts how the atoms share the space.", "Our own script averages the atoms' charges, and gives any maximum of the density on a bond between two like atoms of a non-metal or metalloid to those atoms.", "Electrons between the atoms, as in an electride, count as an atom's unless the density has a maximum there."], "caution": "The crystal's structure or ground state is in some doubt; see the notes after the results.", "structure": {"cell": {"a": 3.804, "c": 12.723}, "sites": [["Sc", "4f", "1/3", "2/3", 0.6184], ["As", "2c", "1/3", "2/3", 0.25], ["P", "2a", 0, 0, 0]], "relaxed_in": "r²SCAN", "starting_structure": "a calculated one from the Alexandria database"}, "values": {"mean_charges_e": {"Sc": 1.69, "As": -1.61, "P": -1.77}, "mean_basin_volumes_Å3": {"Sc": 10.8, "As": 30.0, "P": 28.1}}, "ground_state": {"method": "r²SCAN", "program": "our DFT code", "energy_above_hull_meV_per_atom": 37, "magnetic_order": "none"}, "notes_on_the_results": {"notes": ["The remaining notes are on the crystal's structure and ground state.", "Another structure of this formula, one from Alexandria in space group R-3m, lies 34 meV per atom below the crystal."]}, "run_times": {"this_property": ["Our DFT code, r²SCAN single point with Bader charges (8 atoms, 676 k-points): 16 s on 4 vCPUs (Intel Xeon)."]}}